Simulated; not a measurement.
{"formula": "Mo3Sb7", "space_group": "Im-3m", "property": "sound speeds, the Debye temperature, and rough estimates of the thermal conductivity", "method": {"name": "Christoffel's equation for sound, starting from the crystal as relaxed in AM05", "program": "VASP 6.6.1", "run_in": "AM05", "by_quantity": ["Debye temperature, longitudinal speed of sound, transverse speed of sound: AM05, from the elastic constants"], "in_general": "The elastic constants, from strained cells in the ground state's own method, give the speeds and the Debye temperature. Cahill's model gives the conductivity of a glass, and Slack's formula a rough one for the crystal, with no scattering calculated and the anharmonicity guessed from Poisson's ratio. In our test on 51 measured crystals, with r²SCAN's elastic constants, Slack's was typically off by a factor of 2.6, either way. The ground state's own program gives the stresses. Our own scripts fit the elastic constants to them, and apply the published formulas."}, "values": {"longitudinal_sound_speed_of_a_polycrystal_in_km/s": 4.8, "shear_sound_speed_of_a_polycrystal_in_km/s": 2.61, "Debye_mean_of_the_sound_speeds_in_km/s": 2.91, "highest_sound_speed_in_any_direction_in_km/s": 4.92, "lowest_sound_speed_in_any_direction_in_km/s": 2.39, "acoustic_impedance_of_a_polycrystal_in_MRayl": 42.1, "Debye_temperature_from_the_elastic_constants_in_K": 311, "least_lattice_thermal_conductivity_at_300_K_by_Cahill's_model_in_W/(m_K)": 0.67, "lattice_thermal_conductivity_at_300_K_by_Slack's_formula_in_W/(m_K)": null}, "structure": {"cell": {"a": 9.523}, "sites": [["Mo", "12e", 0.3426, 0, 0], ["Sb", "12d", 0.25, 0, 0.5], ["Sb", "16f", 0.1612, 0.1612, 0.1612]], "relaxed_in": "AM05", "starting_structure": "a calculated one from the Alexandria database"}, "notes_on_the_results": {"notes": ["Sound, from the elastic constants by VASP's AM05: in a polycrystal 4.80 km/s lengthwise and 2.61 in shear, from a bulk modulus of 122 GPa, a shear modulus of 59.9 GPa and a density of 8.77 g/cm³. Its acoustic impedance is 42.1 MRayl.", "The three waves' speeds in km/s are 4.64, 2.77 and 2.77 along a. Over all directions they range from 2.39 to 4.92.", "Debye temperature: 311 K, from a mean speed of 2.91 km/s, which is over the single crystal's directions and weights the slowest waves most.", "Cahill's model gives 0.67 W/(m K) at 300 K for the conductivity that its lattice would have as a glass, which is roughly the least that it could have.", "In AM05 it is a metal, whose electrons carry and scatter heat, so Slack's estimate is left out."]}, "run_times": {"this_calculation": ["The learned potential PET-OMat, finite-difference Hessian to precondition DFT's relaxation, 2 runs (20 atoms): 10 to 11 s each on 4 vCPUs (AMD EPYC).", "VASP, AM05 relaxation in a fixed cell for the elastic constants, 2 runs (20 atoms, 7×7×7 k-mesh): 83 min (11 steps) and 2.5 h (15 steps) on 32 vCPUs (AMD EPYC).", "Together these used 124 vCPU-hours."]}}